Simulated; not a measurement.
{"formula": "Mg3FeAl9Si5", "space_group": "P-62m", "property": "phonon-limited electrical resistivity", "method": {"name": "Harmonic phonons and their coupling to the electrons by linear response in r²SCAN, without spin–orbit coupling, and then the Boltzmann equation, whose result our own script scales to the converged plasma energy", "program": "dft", "known_error": "In our tests it gave 0.35 to 1.6 times the measured resistivities of 37 compounds, and typically 0.85 times."}, "notes": ["The mesh of phonons stands for a supercell 13 Å wide. The electrons' smearing of 0.4 eV, with which the phonons were calculated, can hide a weak charge-density wave. For the sums over the Fermi surface, the phonons and their coupling were interpolated onto a much denser mesh.", "The resistivity that is given without an axis is the inverse of the conductivity's mean over directions, the mean free path is a mean too, and the plasma energy a root mean square.", "In our tests on 20 superconductors, λ in r²SCAN was typically 1.5 times the value inferred from experiment.", "The remaining notes are on the crystal's structure and ground state.", "r²SCAN puts the magnetic metals Cr, Fe and Co too low in energy beside many of their compounds, so one that has been made can seem unstable, most of all where that element is among its competing phases."], "caution": "Some of these results are doubtful; see the notes after them.", "structure": {"cell": {"a": 6.588, "c": 7.839}, "sites": [["Mg", "3f", 0.4173, 0, 0], ["Fe", "1b", 0, 0, 0.5], ["Al", "3g", 0.3751, 0, 0.5], ["Al", "6i", 0.7507, 0, 0.2784], ["Si", "1a", 0, 0, 0], ["Si", "4h", "1/3", "2/3", 0.2614]], "relaxed_in": "r²SCAN", "starting_structure": "a measured one from the Crystallography Open Database"}, "values": {"resistivity_300K_microohm_cm": 50, "resistivity_by_axis_300K_microohm_cm": {"a": 47, "c": 56}, "resistivity_rise_300K_percent_per_K": 0.39, "resistivity_77K_microohm_cm": 6.3, "resistivity_of_8nm_wire_along_best_of_three_axes_300K_microohm_cm": 79, "current_weighted_mean_free_path_300K_nm": 6.6, "drude_lifetime_300K_fs": 10, "electronic_thermal_conductivity_by_wiedemann_franz_300K_W_per_m_K": 15, "plasma_energy_eV": 3.1, "plasma_energy_by_axis_eV": {"a": 3.1, "c": 2.9}, "root_mean_square_fermi_speed_1e6_m_per_s": 0.51, "states_of_both_spins_at_fermi_level_per_eV_per_atom": 0.23, "electron_phonon_coupling_lambda": 0.44, "transport_electron_phonon_coupling": 0.45, "phonon_energy_below_which_half_of_the_transport_coupling_lies_meV": 22, "phonon_energy_below_which_half_of_the_resistivity_at_77K_lies_meV": 14}, "ground_state": {"method": "r²SCAN", "program": "dft", "energy_above_hull_meV_per_atom": 32, "magnetic_order": "none"}, "notes_on_the_results": {"notes": ["The density of states is averaged over much less than 0.1 eV, and a mean over that range differs from it.", "In μΩ cm, the resistivity is 1207 times the transport coupling, λ_tr, over the square of the plasma energy in eV, times 0.92 for how fully 300 K excites the phonons, and times 0.94 for the rest: the current favours the states that scatter least, and the bands change within kT of the Fermi level. The rise with temperature and the value at 77 K are by Ziman's formula, which at 77 K lay 10 to 80% above the full Boltzmann equation in our tests.", "The wire is a square one along a, the best of three directions at right angles, whose walls scatter every electron diffusely. Wires in other directions may differ: in our two tests on cubic metals, they gave up to 7% more in NiAl, and about twice as much in ReO₃.", "The mean free path isn't scaled to the converged plasma energy, and its convergence with the mesh for the Fermi surface wasn't checked. With an eighth of the points on the mesh for the Fermi surface, the resistivity comes out within 1%, and the wire's differs by 1%. The full mesh's density of states is within 3% of the converged one. The phonons' own mesh wasn't refined."]}, "run_times": {"this_property": ["r²SCAN single point, 2 runs (18 atoms): 4 s (48 k-points) and 33 s (448 k-points) on 4 vCPUs.", "r²SCAN relaxation (18 atoms, 180 k-points, 2 steps): 23 s on 4 vCPUs (Intel Xeon 6975P-C).", "r²SCAN DFPT electron–phonon coupling with its ground state, Boltzmann resistivity and Eliashberg equations (18 atoms, 6×6×6 k-mesh, 2×2×2 q-mesh, 14×14×14 fine k- and q-mesh): 27 min on 60 vCPUs (Intel Xeon).", "Together these used 27 vCPU-hours."]}}